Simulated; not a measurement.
{"formula": "FrLiMgSe2", "space_group": "I-4m2", "property": "spin–orbit splittings at the band edges", "method": {"name": "r²SCAN with spin–orbit coupling", "program": "dft", "known_error": "In our tests on 11 semiconductors with no atom heavier than tellurium, r²SCAN's split-off energies were typically 5% under the measured ones (in Carrier and Wei, arXiv:cond-mat/0403409), while its gaps are usually too narrow, and its spin splittings have had only one test against measurement (Sakano et al., arXiv:1205.3005)."}, "notes": ["The bands, and so the gap, were made self-consistent with spin–orbit coupling, with no atom moved.", "Coordinates of k are in the reciprocal axes of the conventional cell.", "The remaining notes are on the crystal's structure and ground state.", "Nearly all the compounds of Fr from which the hull is built are copies of like elements' compounds, so a missing competing phase is likelier than usual.", "The gap in r²SCAN+rVV10 is typically 20 to 30% too narrow, by our tests.", "With spin–orbit coupling a gap in r²SCAN+rVV10 is usually too narrow, so it needn't be nearer the real one than the gap without."], "structure": {"cell": {"a": 4.352, "c": 14.761}, "sites": [["Fr", "2a", 0, 0, 0], ["Li", "2c", 0, 0.5, 0.25], ["Mg", "2d", 0, 0.5, 0.75], ["Se", "4e", 0, 0, 0.3447]], "relaxed_in": "r²SCAN+rVV10", "starting_structure": "a guess, made by putting other elements into another crystal's structure, with its cell estimated from like compounds, by learned potentials and a fit to DFT's volumes"}, "values": {"r²SCAN_gap_without_the_coupling_eV": 3.27, "r²SCAN_gap_with_the_coupling_eV": 3.13, "valence_top_at": "near k = (0.04, 0.04, 0)", "conduction_bottom_at": "Γ", "valence_spin_splitting_meV": 41, "valence_spin_splitting_coefficient_α_eV_Å": 0.2, "conduction_spin_splitting_meV": 0, "conduction_spin_splitting_coefficient_α_eV_Å": "under 0.05"}, "ground_state": {"method": "r²SCAN+rVV10", "program": "dft", "energy_above_hull_meV_per_atom": 0, "magnetic_order": "none"}, "notes_on_the_results": {"notes": ["Without the coupling, neither edge is a threefold level that lies clear of the other bands, so no split-off energy is given.", "Spins at the valence edge: the band's two branches lie 41 meV apart. The edge lies 0.075 Å⁻¹ from Γ, where time reversal makes them meet, and 7.8 meV higher than the band there. Near Γ they part by 2αk, with a linear coefficient α of 0.20 eV Å across [0 0 1] and next to nothing along it. The spins turn the opposite way to k as k goes round the point, in Dresselhaus's pattern. Their component along any one axis makes up at most 50% of their squared length, with each direction of k weighted by its splitting squared. Rashba's pattern makes up 0% of the spins' squared length, with the same weights.", "Spins at the conduction edge: the band's two branches lie within 1 meV of each other. Near Γ they have no splitting that is linear in k, or one with a coefficient under 0.05 eV Å. The fit gives about 0.013, which is too small to be resolved here."]}, "run_times": {"this_property": ["r²SCAN single point, 2 runs (5 atoms): 5 s (64 k-points) and 14 s (288 k-points) on 4 vCPUs (Intel Xeon).", "r²SCAN single point with band energies, 2 runs (5 atoms, 64 k-points): 10 s (bands at 10 k-points) and 16 s (bands at 55 k-points) on 4 vCPUs (Intel Xeon).", "r²SCAN+SOC single point with band energies (5 atoms, 64 k-points, with a search for the band edges over many further k-points): 22 s on 16 vCPUs (AMD EPYC).", "Together these used 8.9 vCPU-minutes."]}}